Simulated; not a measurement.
{"formula": "Zr5Sn3S", "space_group": "P6_3/mcm", "property": "plasma frequency and Fermi velocity", "method": {"name": "r²SCAN", "program": "The DFT code and BoltzTraP2 26.3.1", "known_error": "In our tests on 28 metals, its plasma frequencies missed the measured ones by 13% in the median and were mostly too high, most of all in the magnets Fe and FeSn, at 1.7 and 2.6 times the measured."}, "notes": ["BoltzTraP2 interpolated the bands from 60 irreducible k-points. The sums over the Fermi surface are at 300 K, without spin–orbit coupling. The plasma frequency is Drude's, unscreened. All electrons are taken to have one mean free path λ, which isn't calculated. Correlations that make electrons heavier are left out."], "values": {"plasma_frequency_eV": 2.43, "rms_fermi_velocity_1e5_m_per_s": 3.46, "resistivity_times_mean_free_path_1e-16_ohm_m2": 32.1, "lowest_plasma_frequency_eV": 2.02, "highest_plasma_frequency_eV": 3.1, "resistivity_times_mean_free_path_along_best_axis_1e-16_ohm_m2": 20.6, "resistivity_times_mean_free_path_along_worst_axis_1e-16_ohm_m2": 44.8}, "structure": {"cell": {"a": 8.556, "c": 5.989}, "sites": [["Zr", "4d", "1/3", "2/3", 0], ["Zr", "6g", 0.2522, 0, 0.25], ["Sn", "6g", 0.6004, 0, 0.25], ["S", "2b", 0, 0, 0]], "relaxed_in": "r²SCAN", "starting_structure": "a calculated one from the Materials Project"}, "ground_state": {"method": "r²SCAN", "program": "dft", "energy_above_hull_meV_per_atom": 0, "magnetic_order": "none"}, "notes_on_the_results": {"notes": ["The plasma frequency is 2.02 eV in the ab plane and 3.10 along c, with a root mean square of 2.43.", "The resistivity times λ is 44.8 × 10⁻¹⁶ Ω m² in the ab plane and 20.6 along c, with a harmonic mean of 32.1."]}, "run_times": {"this_property": ["r²SCAN single point with band energies, 3 runs (18 atoms, 175 k-points): from 10 s (bands at 35 k-points) to 34 s (bands at 320 k-points) on 16 vCPUs, summing to 55 s.", "BoltzTraP2, band interpolation and Boltzmann transport, 2 runs (18 atoms, 9 bands): 4 s (35 irreducible k-points) and 4 s (60 irreducible k-points) on 4 vCPUs (AMD EPYC).", "Together these used 15 vCPU-minutes."]}}